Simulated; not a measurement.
{"formula": "Hf8C2O", "space_group": "C2/m", "property": "Bader charges", "method": {"name": "r²SCAN, with Bader's analysis of the density", "program": "our DFT code", "known_error": "In our tests on over 100 crystals, our DFT code's and VASP's mean charges of an element differed by 0.01 e in the median, and by about 0.3 e at most, in perchlorates, where our DFT code's match a calculation with all the electrons."}, "notes": ["Sites are numbered by element in the order of the structure's list, and are given only where an element's atoms differ by 0.05 e or more.", "A Bader charge is not an oxidation state: in a salt it's usually smaller, and in an alloy it also counts how the atoms share the space.", "Our own script averages the atoms' charges, and gives any maximum of the density on a bond between two like atoms of a non-metal or metalloid to those atoms.", "Electrons between the atoms, as in an electride, count as an atom's unless the density has a maximum there.", "The values leave out spin–orbit coupling."], "structure": {"cell": {"a": 10.23, "b": 7.636, "c": 4.873, "beta": 90.62}, "sites": [["Hf", "4i", 0.1752, 0, 0.7378], ["Hf", "4i", 0.3899, 0, 0.2471], ["Hf", "8j", 0.105, 0.2114, 0.2421], ["C", "4i", 0.3871, 0, 0.7451], ["O", "2a", 0, 0, 0]], "relaxed_in": "r²SCAN", "starting_structure": "a calculated one from the Alexandria database"}, "values": {"mean_charges_e": {"Hf": 0.77, "C": -2.31, "O": -1.52}, "charges_of_unlike_sites_e": {"Hf1": 0.45, "Hf2": 1.44, "Hf3": 0.59}, "mean_basin_volumes_Å3": {"Hf": 18.9, "C": 14.3, "O": 10.1}}, "ground_state": {"method": "r²SCAN", "program": "our DFT code", "energy_above_hull_meV_per_atom": 84, "magnetic_order": "none"}, "run_times": {"this_property": ["Our DFT code, r²SCAN single point with Bader charges (11 atoms, 480 k-points): 34 s on 16 vCPUs (AMD EPYC)."]}}